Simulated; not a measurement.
{"formula": "Ca5ZnO6", "space_group": "C2/m", "property": "point defect", "of": {"defect": "F on O's site", "site": ["O", "8j", 0.2444, 0.3381, 0.7465]}, "method": {"name": "HSE06 supercell at one k-point, with the atoms held where r²SCAN left them after a search in PBEsol, and corrected for its size", "program": "VASP 6.6.1, with our DFT code for the band gap and the permittivities, and pydefect 0.10.1 for the correction"}, "notes": ["Charges from +1 to −1 were calculated, in a supercell of 72 atoms whose images lie 10.0 Å apart. There, at one mean-value k-point, away from Γ, VASP relaxed twelve defect structures with PBEsol, and then, with r²SCAN, the best at each charge that the defect held. A relaxation stops, often at its first step in the second functional, once it is predicted to gain under 4 meV more in the first or 8 meV in the second, and that gain is counted. One that runs out of steps may have up to 50 meV left. The size correction (after Kumagai and Oba) uses a static permittivity of 27 to 72 by axis. Of two sites it is on the one that is lowest at a charge of +1, by 0.05 eV in PBEsol. Its other charges were started only there, and on another site its levels may differ.", "Only the nearest neighbours are listed, so longer bonds may be left out.", "The remaining notes are on the crystal's structure and ground state.", "The gap in r²SCAN is typically 20 to 30% too narrow, by our tests."], "caution": "Some of these results are doubtful; see the notes after them.", "structure": {"cell": {"a": 5.769, "b": 10.009, "c": 5.758, "beta": 109.37}, "sites": [["Ca", "2a", 0, 0, 0], ["Ca", "4g", 0, 0.3361, 0], ["Ca", "4h", 0, 0.1672, 0.5], ["Zn", "2d", 0, 0.5, 0.5], ["O", "4i", 0.2589, 0, 0.7417], ["O", "8j", 0.2444, 0.3381, 0.7465]], "relaxed_in": "r²SCAN", "starting_structure": "a calculated one from the Alexandria database"}, "values": {"host_band_gap_eV": 5.14, "stable_charges": null, "transition_levels": [{"charges": "+1/-1", "above_valence_band_eV": null, "below_conduction_band_eV": null}]}, "ground_state": {"method": "r²SCAN", "program": "our DFT code", "energy_above_hull_meV_per_atom": 58, "magnetic_order": "none"}, "notes_on_the_results": {"notes": ["VASP then ran HSE06 on three of the defect's structures and on the perfect cell, with the atoms held. Those are the states that were stable in r²SCAN or might become so, and the hybrid hasn't tested any other charge. The valence-band top is the perfect cell's highest level, moved by r²SCAN's step from its k-point to the true top, and the gap of 5.1 eV is HSE06's by our DFT code.", "As the Fermi level rises through the gap, the defect's charge seems to go from +1 to −1. (+1/−1) isn't settled: at a charge of 0, the study in r²SCAN, with self-interaction taken out, traps its electron, and the hybrid binds it less than that study does, and by under 0.6 eV if at all, on a structure from that study. Whatever that state's energy, the charges +1 and −1 cross 4.66 eV above the valence-band top and 0.49 eV below the conduction-band bottom, so the donor level is at least that deep. The charge of −1 may not be stable at all, since the state at a charge of 0 may lie lower.", "Counting from the valence-band top, the study from r²SCAN's energies, in the same gap, has (+1/0) at 4.24 eV; (0/−1) unsettled at 4.94 eV. That study's energy at a charge of 0 isn't plain r²SCAN's, whose self-interaction tends to spread a carrier. The trapped electron's energy is taken from its orbital, as calculated in the same structure without that carrier. Not all of that study's levels are settled.", "At a charge of +1, it has 5 Ca at 2.35 to 2.43 Å and 1 Zn at 2.80 Å, where O had 1 Zn at 2.30 Å and 5 Ca at 2.34 to 2.43 Å. At a charge of −1, it has 5 Ca at 2.13 to 2.47 Å, where O had 1 Zn at 2.30 Å and 5 Ca at 2.34 to 2.43 Å (of which 1 Zn is now 2.77 Å away), and lies 0.5 Å off the site.", "With self-interaction taken out, the study in r²SCAN traps an electron 0.91 eV from the conduction-band bottom, at a charge of 0. Methods can differ by half an eV or more on such a carrier, even on one structure.", "These further numbers aren't settled. A state at a charge of 0 isn't counted, since a carrier is bound less than in r²SCAN with its self-interaction taken out. If it is counted, then by HSE06's own states, at +1, 0 and −1, the metastable (+1/0) lies 0.29 eV below the conduction-band bottom.", "HSE06 often makes so wide a gap too narrow, by a few tenths of an eV or, in the widest, by over 2 eV, so levels may lie further from one edge or both than is given, and one just inside the true gap may be missed."], "on_the_method": {"known_error": "Twenty donors' levels were 0.13 eV from measured ones on average, but the eight deeper than 0.1 eV were 0.3 off and the worst 1.2."}}, "run_times": {"this_property": ["Our DFT code, r²SCAN single point (12 atoms, 4×4×4 k-mesh): 4 s on 4 vCPUs (AMD EPYC 9R45).", "Our DFT code, HSE06 single point with band energies (12 atoms, 36 k-points, bands at 4 k-points): 48 s on 16 vCPUs (AMD EPYC).", "Our DFT code, r²SCAN single point with band energies (12 atoms, 5×5×5 k-mesh, bands at 4 k-points): 12 s on 4 vCPUs (AMD EPYC).", "Our DFT code, r²SCAN DFPT Γ-point phonons, permittivity and Born charges with their ground state (12 atoms, 4×4×4 k-mesh, further k-points of its own for the field's response): 31 s on 16 vCPUs (AMD EPYC).", "pydefect, finite-size charge corrections, 18 runs: 2 to 4 s each on 4 vCPUs, summing to 40 s.", "Its runs, timed or not, include those on the perfect crystal, and the semilocal search for the defect's structures."]}}